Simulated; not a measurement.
{"formula": "Ba2C2At", "space_group": "C2/c", "property": "electric field gradients and quadrupole couplings", "method": {"name": "r²SCAN+rVV10", "program": "dft", "known_error": "In our tests on 74 crystals, 83 quadrupole couplings of various elements lay typically 10% from the measured ones, and within 25% four times in five, though small ones can be far off."}, "notes": ["The gradients are for atoms at rest. Vzz is the tensor's principal value of largest size. A coupling is the size of eQVzz/h, for the isotope's tabulated quadrupole moment Q (Stone, IAEA, INDC(NDS)-0833, 2021).", "Spin–orbit coupling is left out, which can move the gradients at and beside At. In our tests it moved some heavy elements' by next to nothing, and Bi's in Bi₂Se₃ by over half.", "We haven't compared a gradient at At with measurement, so the known error doesn't cover it.", "The remaining notes are on the crystal's structure and ground state.", "Nearly all the compounds of At from which the hull is built are copies of like elements' compounds, so a missing competing phase is likelier than usual.", "Spin–orbit coupling, left out unless a result names it, is strong in At. In our r²SCAN tests it raised four astatides' formation energies by 0.2 eV per At atom, lowered KAtF₄'s by as much, and narrowed the astatides' gaps by up to 0.9 eV."], "caution": "Some of these results are doubtful; see the notes after them.", "values": {"sites": {"Ba": {"Vzz_1e21_V_per_m2": -5.95, "asymmetry": 0.07, "Vzz_axis": "towards a neighbouring C", "isotope": "137Ba", "quadrupole_coupling_size_MHz": 34.0, "highest_NQR_line_MHz": 17.0}, "C": {"Vzz_1e21_V_per_m2": -6.29, "asymmetry": 0.06}, "At": {"Vzz_1e21_V_per_m2": 9.81, "asymmetry": 0.69}}}, "structure": {"cell": {"a": 16.919, "b": 4.71, "c": 7.884, "beta": 100.9}, "sites": [["Ba", "8f", 0.1526, 0.1904, 0.1448], ["C", "8f", 0.231, 0.3524, 0.5271], ["At", "4e", 0, 0.7006, 0.25]], "relaxed_in": "r²SCAN+rVV10", "starting_structure": "a guess, made by putting other elements into another crystal's structure, with its cell estimated from like compounds, by learned potentials and a fit to DFT's volumes"}, "ground_state": {"method": "r²SCAN+rVV10", "program": "dft", "energy_above_hull_meV_per_atom": 0, "magnetic_order": "none"}, "notes_on_the_results": {"notes": ["Among the atoms of Ba, Vzz lies along 2 different directions.", "At C and At, a coarser mesh of k-points may change the gradient by up to a quarter, or by 0.04 × 10²¹ V/m² where it is small.", "The remaining notes are on the crystal's structure and ground state.", "The crystal's relaxation began in space group P-1 with 10 atoms in the primitive cell, and ended within 0.03 Å of the higher symmetry of space group C2/c."]}, "run_times": {"this_property": ["r²SCAN+rVV10 single point with electric field gradients, 2 runs (10 atoms): 82 s (660 k-points) and 2.1 min (1,344 k-points) on 16 vCPUs (Intel Xeon)."]}}